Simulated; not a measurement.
{"formula": "In(IO3)3", "space_group": "R-3", "property": "one free layer's structure and bands, and the energy to peel it off the crystal", "method": {"name": "r²SCAN+rVV10, with HSE06 for the gap that is marked so", "program": "dft", "known_error": "In our tests its exfoliation energies lay within the wide scatter of measurements for three crystals and 35% under the one measurement for a fourth, the gaps of 11 monolayers were on average a fifth narrower than tunnelling spectra give on a substrate (which itself narrows them), and the ionisation energies of three dichalcogenides were within 0.15 eV of the usual values on a substrate, so that with the narrow gaps their affinities came out 0.4 to 0.6 eV too large, while wide-gap BN's ionisation energy was 1.5 eV too small. Those tests were all without HSE06."}, "notes": ["The layer's other figures leave out spin–orbit coupling.", "The shortest contact between the crystal's layers is O–O.", "The layer was relaxed with about 14 Å of vacuum between its images, keeping its symmetry, and wasn't tested for distortions or unstable vibrations. Its cell is converged to about 0.3% by its stress, with any steps made between relaxations in fixed cells.", "The space group and the ground state are the bulk crystal's, as are the sizes of the errors in the later notes, though their warnings about the method hold for the layer too.", "The remaining notes are on the crystal's structure and ground state.", "The gap in r²SCAN+rVV10 is typically 20 to 30% too narrow, by our tests."], "caution": "Some of these results are doubtful; see the notes after them.", "values": {"exfoliation_energy_meV_per_Å2": 37.1, "exfoliation_energy_meV_per_atom": 117, "layer_band_gap_eV": 4.17, "layer_gap_is_direct": null, "layer_least_direct_gap_eV": 4.27, "layer_least_direct_gap_at": "Γ", "layer_band_gap_hse06_eV": 5.11, "layer_band_gap_with_spin_orbit_eV": 4.13, "layer_ionisation_energy_eV": 7.24, "layer_electron_affinity_eV": 3.06, "layer_magnetic_order": "none", "layer_thickness_between_outermost_nuclei_Å": 3.0, "layer_strain_when_freed_percent": 0.6, "layer_spacing_in_the_crystal_Å": 4.69, "shortest_contact_between_layers_Å": 2.78}, "structure": {"free_layer": {"layer_group_in_its_standard_setting": "p-3", "cell": {"a": 9.769, "b": 9.769, "gamma": 120.0}, "columns": ["element", "x", "y", "height_Å"], "atoms": [["In", 0.6667, 0.3333, -0.245], ["In", 0.3333, 0.6667, 0.245], ["I", 0.0054, 0.2976, -1.109], ["I", 0.2923, 0.9946, -1.109], ["I", 0.7024, 0.7077, -1.109], ["I", 0.2976, 0.2923, 1.109], ["I", 0.7077, 0.0054, 1.109], ["I", 0.9946, 0.7024, 1.109], ["O", 0.4798, 0.1694, -1.499], ["O", 0.6897, 0.5203, -1.499], ["O", 0.8306, 0.3103, -1.499], ["O", 0.1438, 0.5076, -1.05], ["O", 0.3638, 0.8562, -1.05], ["O", 0.4924, 0.6362, -1.05], ["O", 0.0262, 0.7571, -0.646], ["O", 0.2429, 0.2691, -0.646], ["O", 0.7309, 0.9738, -0.646], ["O", 0.2691, 0.0262, 0.646], ["O", 0.7571, 0.7309, 0.646], ["O", 0.9738, 0.2429, 0.646], ["O", 0.5076, 0.3638, 1.05], ["O", 0.6362, 0.1438, 1.05], ["O", 0.8562, 0.4924, 1.05], ["O", 0.1694, 0.6897, 1.499], ["O", 0.3103, 0.4797, 1.499], ["O", 0.5202, 0.8306, 1.499]], "relaxed_in": "r²SCAN+rVV10"}, "bulk_crystal": {"cell": {"a": 9.715, "c": 14.076}, "sites": [["In", "6c", 0, 0, 0.1766], ["I", "18f", 0.0049, 0.2971, 0.5822], ["O", "18f", 0.0311, 0.1862, 0.2728], ["O", "18f", 0.0301, 0.7547, 0.5432], ["O", "18f", 0.0454, 0.201, 0.9086]], "relaxed_in": "r²SCAN+rVV10", "starting_structure": "a measured one from the Crystallography Open Database"}}, "ground_state": {"method": "r²SCAN+rVV10", "program": "dft", "energy_above_hull_meV_per_atom": 0, "magnetic_order": "none"}, "notes_on_the_results": {"notes": ["The layer's gap comes out indirect, with its valence top at K and its conduction bottom at Γ, but by under 0.1 eV, too little for the method to settle.", "In HSE06, by the DFT code, at the same positions and without spin–orbit coupling, the layer's gap is 5.11 eV, indirect by 0.10 eV. The crystal's gap in HSE06 is 4.48 eV.", "In the DFT code's r²SCAN+rVV10, the layer's gap is 4.13 eV with spin–orbit coupling and 4.17 eV without."]}, "run_times": {"this_property": ["r²SCAN+rVV10 single point, 9 runs (26 atoms, 54 k-points): 7 to 14 s each on 16 vCPUs (AMD EPYC), summing to 83 s.", "r²SCAN+rVV10 single point, 3 runs (26 atoms, 9 k-points, cell with vacuum): 26 to 34 s each on 4 vCPUs (AMD EPYC), summing to 87 s.", "r²SCAN+rVV10 relaxation in a fixed cell, 3 runs (26 atoms, 9 k-points, cell with vacuum): from 15 s to 20 s (both of those: 6 steps) on 16 vCPUs (AMD EPYC), summing to 53 s.", "r²SCAN+rVV10 single point with band energies, 4 runs (26 atoms, 9 k-points, cell with vacuum): from 16 s (bands at 15 k-points) to 25 s (bands at 21 k-points) on 16 vCPUs (AMD EPYC), summing to 85 s.", "HSE06 single point with band energies (26 atoms, 4 k-points, bands at 2 k-points, cell with vacuum): 35 s on 32 vCPUs (AMD EPYC).", "HSE06 single point with band energies (26 atoms, 3×3×3 k-mesh, bands at 2 k-points): 43 s on 16 vCPUs (AMD EPYC).", "r²SCAN+rVV10+SOC single point with band energies (26 atoms, 9 k-points, bands at 10 k-points, cell with vacuum): 44 s on 16 vCPUs (AMD EPYC).", "Together these used 1.8 vCPU-hours."]}}